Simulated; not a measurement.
{"material": "amorphous SiO₂/largely crystalline HfO₂ with an oxide layer of 50% Sn and 50% W, at 10.9×10¹⁴ cations/cm²", "family": "thinner and thicker dipole layers between amorphous silica and largely crystalline hafnia", "design": {"dopant": "W", "codopant": "Sn", "share": 50, "cations": 12}, "added_cations_1e14_per_cm2": {"Sn": 5.44, "W": 5.44}, "method": "Learned potentials made this structure. NEP89 quenched the two films, and PET-MAD relaxed them, and then, with every mass set to 25 u, melted the middle of the stack at 5000 K, held it at 3200 K for 4.5 ps, cooled it to 1400 K in 9 ps and then to 100 K, and relaxed it. r²SCAN at 500 eV (PAW, Γ point, dipole correction) then relaxed it for up to 12 steps, towards 0.12 eV/Å. Atoms tagged 0 stayed where the potentials put them, and those tagged 2 moved as one body. The undoped stacks' and crystalline oxides' values were calculated beforehand in the DFT code, with the same PAW files. A threshold shift is the vacuum step of a blank, which is the same stack with a layer of HfO₂, less this stack's. The blank's layer has as many cations as this one. What HSE06 adds to the blank is taken from a blank with eight. No cell was tested for whether bonds still join the silica to the hafnia.", "check_against_measurements": "At this dose the method failed its check. With La, Al and Y, mean shifts from the blank were 0.37 V off, where predicting no shift gives 0.29, though the three came out in the measured order. From the stack with no layer, which wasn't the check's zero, they were 0.20 V off. The measured values were interpolated or scaled from other doses, and the other elements and quantities are unchecked at this one. No measured shift was compared for Sn. No measured shift was compared for W.", "limits": "There is no silicon channel, gate metal or fixed charge, and the layer was put at the interface by hand. The potentials have no explicit long-range electrostatics. PET-MAD's energies favour large dipoles more than r²SCAN's do, so it probably exaggerates differences between layers. The slab's free faces can set its gap. The melt's height is fixed by an assumed volume for each oxide, which the added thickness mostly repeats.", "note": "This is one small glass. Its step scatters from glass to glass by 0.6 to 1.2 V, depending on the layer, so only the mean of many is a prediction. A state's shares are as the DFT code divides it among the atoms, and another division would give other shares.", "zero_of_the_shifts": "The blank only adds HfO₂ to HfO₂, which should shift nothing, yet its vacuum step lies 0.41 ± 0.05 V from that of the stack with no layer, for an unknown cause. So the zero of these shifts is unsure by about that much, and those from the blank were mostly more negative than the measured ones.", "threshold_shift_of_all_cells_V": {"mean": -0.424, "standard_error": 0.084, "cells": 115, "mean_from_the_stack_with_no_layer": -0.031}, "r2SCAN": {"vacuum_step_hafnia_less_silica_eV": -0.737, "slab_gap_eV": 2.603, "highest_filled_state_shares": {"O": 0.95, "Si": 0.0, "Hf": 0.05, "Sn": 0.0, "W": 0.0}, "lowest_empty_state_shares": {"O": 0.41, "Si": 0.0, "Hf": 0.05, "Sn": 0.04, "W": 0.5}, "threshold_shift_V": -0.721, "largest_force_left_eV_per_angstrom": 1.375, "dopants": {"Sn": {"effective_coordination_number": 5.0, "oxygen_bond_angstrom": 2.024, "share_of_its_oxygens_on_Si": 0.58, "share_of_its_oxygens_on_Hf": 0.08}, "W": {"effective_coordination_number": 4.56, "oxygen_bond_angstrom": 1.84, "share_of_its_oxygens_on_Si": 0.03, "share_of_its_oxygens_on_Hf": 0.7}}, "Si_O_Si_bridges": 41, "oxygens_on_one_Si": 14, "O_O_bonds": 0}, "structure_from_the_learned_potentials": {"cell_angstrom": [10.5, 10.5, 32.0], "elements": "O O O O O O O O O Si O O Si Si O Si Si Si O O O O O O O Si O O O O O Si O O O O O O O O O O Si Si Si O Si O O O Si O O O Si Si O O Si Si Si O Si O Si Si O O Si O Si Si O Hf O O O O O O O Hf Hf O O O Hf Hf O Hf O O O Hf Hf O Hf O O O Hf O O O O O O Hf O O O O Hf O O Hf O Hf Hf O O O O Hf O Hf O O O O O Hf O Hf Hf O Hf Hf O Hf O Hf O O O O Sn W O O O O O Sn O O O O O W O O O W O O O O Sn W O W O O O O O Sn Sn O O O Sn O W O", "tags": "100100010010101110101101110110001101111000110010000000101110111110110000222121121221112121122211111112121211212221111122122112111222221221222122111111111111111111111111111111111111111111", "positions_angstrom": [[2.031, 2.691, 10.317], [7.977, 2.748, 7.031], [0.426, 9.484, 7.613], [4.661, 8.369, 14.097], [2.584, 2.646, 5.903], [4.185, 0.449, 6.365], [9.515, 9.741, 5.427], [1.748, 5.396, 10.14], [2.039, 4.202, 7.93], [7.746, 1.691, 8.226], [0.04, 9.734, 12.456], [6.371, 1.012, 7.77], [2.524, 1.228, 9.69], [0.568, 9.525, 5.987], [5.476, 4.457, 13.021], [5.282, 4.986, 9.82], [1.337, 4.035, 10.955], [9.56, 9.828, 8.401], [6.594, 0.082, 10.33], [1.297, 8.131, 5.489], [8.672, 6.132, 10.242], [4.075, 0.712, 9.838], [8.597, 4.931, 5.79], [8.253, 8.963, 12.487], [7.601, 2.356, 9.678], [9.545, 0.928, 16.219], [0.085, 3.268, 6.402], [7.904, 4.761, 12.24], [5.785, 6.02, 10.974], [8.351, 9.051, 7.646], [9.152, 0.88, 8.231], [5.559, 10.349, 7.023], [2.641, 3.139, 15.613], [10.097, 6.326, 12.367], [2.138, 6.81, 7.665], [1.739, 0.182, 10.705], [9.55, 9.367, 9.973], [6.498, 2.213, 12.035], [4.03, 2.231, 12.769], [9.245, 4.48, 8.373], [2.243, 1.184, 8.056], [7.773, 6.522, 7.741], [9.248, 5.277, 11.501], [3.08, 8.379, 14.151], [9.147, 3.828, 6.865], [1.614, 5.299, 5.607], [5.184, 3.135, 12.123], [8.038, 7.598, 5.404], [1.598, 0.23, 5.654], [6.657, 4.666, 9.0], [1.607, 3.85, 6.411], [4.051, 5.562, 8.923], [10.165, 6.702, 6.77], [6.602, 9.758, 5.883], [7.319, 1.411, 10.944], [1.216, 6.734, 6.33], [1.277, 1.387, 13.074], [2.532, 9.547, 13.117], [5.155, 9.959, 9.816], [2.69, 1.112, 6.486], [6.485, 5.573, 12.398], [1.79, 4.281, 12.564], [9.22, 9.842, 11.478], [4.93, 8.856, 10.989], [1.516, 10.489, 12.32], [8.066, 5.465, 8.921], [4.786, 3.642, 10.61], [8.734, 0.877, 11.518], [8.619, 6.443, 6.368], [5.19, 9.317, 8.254], [2.451, 5.576, 8.678], [8.099, 9.102, 6.034], [5.514, 3.962, 24.779], [4.044, 7.463, 26.166], [2.748, 2.216, 26.541], [9.017, 3.698, 19.855], [5.19, 9.212, 26.592], [6.795, 5.756, 23.021], [6.263, 2.103, 19.522], [8.043, 3.964, 24.589], [7.408, 6.875, 20.794], [6.63, 5.712, 25.07], [1.38, 2.216, 25.066], [1.995, 2.254, 22.975], [9.606, 2.388, 22.264], [9.945, 6.174, 19.618], [1.381, 9.214, 25.064], [8.028, 5.373, 19.558], [10.442, 2.212, 26.593], [2.603, 0.298, 22.44], [6.966, 4.125, 21.081], [2.749, 9.217, 26.539], [2.747, 5.718, 26.54], [4.044, 0.462, 26.169], [8.44, 4.014, 22.546], [9.351, 5.698, 22.383], [2.565, 4.165, 22.443], [4.68, 7.536, 21.093], [7.727, 8.394, 15.478], [5.962, 7.749, 17.369], [7.566, 0.399, 19.026], [2.794, 7.464, 24.582], [1.54, 9.162, 22.953], [5.189, 5.712, 26.592], [5.689, 9.819, 19.355], [7.998, 5.715, 26.545], [6.856, 2.341, 22.849], [5.388, 9.424, 21.414], [0.264, 3.965, 24.78], [6.123, 2.324, 15.142], [0.265, 7.465, 24.779], [10.442, 9.214, 26.592], [9.295, 7.464, 26.172], [6.763, 8.91, 22.837], [9.356, 9.162, 22.223], [4.818, 9.54, 17.558], [4.269, 5.616, 16.681], [8.338, 7.47, 22.5], [4.043, 3.962, 26.17], [8.044, 0.464, 24.587], [6.965, 0.428, 21.206], [8.0, 2.216, 26.546], [8.045, 7.463, 24.587], [0.076, 2.529, 20.085], [1.566, 5.787, 23.024], [6.631, 2.214, 25.072], [4.555, 1.052, 21.666], [10.441, 10.044, 15.914], [1.04, 1.54, 18.545], [2.794, 0.464, 24.583], [5.516, 0.464, 24.779], [9.296, 0.463, 26.17], [0.265, 0.464, 24.775], [1.379, 5.716, 25.066], [2.884, 7.533, 22.428], [5.19, 2.213, 26.596], [6.632, 9.214, 25.069], [8.692, 0.489, 22.229], [5.518, 7.463, 24.778], [9.294, 3.963, 26.173], [7.999, 9.216, 26.544], [5.55, 5.72, 21.432], [2.791, 3.964, 24.585], [10.441, 5.714, 26.594], [5.848, 5.576, 19.242], [4.027, 9.273, 22.861], [2.457, 2.765, 13.743], [1.197, 5.814, 19.446], [6.74, 6.926, 13.183], [4.61, 0.054, 15.705], [1.311, 4.154, 20.784], [0.208, 7.826, 14.656], [2.976, 9.72, 20.571], [0.961, 3.625, 16.539], [1.361, 0.971, 20.875], [3.955, 5.715, 22.626], [3.235, 5.369, 19.221], [1.436, 6.609, 17.83], [2.665, 8.632, 15.727], [4.432, 6.304, 18.227], [7.872, 5.981, 17.647], [1.803, 6.975, 20.679], [2.622, 6.916, 13.596], [1.981, 0.078, 19.228], [9.2, 0.851, 20.247], [10.347, 2.231, 15.743], [3.406, 0.403, 18.203], [6.323, 10.44, 13.546], [5.974, 8.665, 12.69], [6.261, 0.639, 15.255], [0.401, 5.024, 15.294], [5.833, 2.322, 21.242], [3.681, 7.975, 18.274], [9.676, 7.622, 17.028], [8.398, 0.507, 15.04], [8.092, 8.926, 18.588], [1.052, 9.265, 18.454], [9.235, 9.153, 14.377], [0.894, 6.094, 13.779], [0.75, 4.078, 18.404], [6.606, 0.125, 17.096], [4.51, 3.616, 21.405], [0.973, 8.284, 16.656], [8.894, 1.127, 17.651], [7.884, 7.76, 17.232], [10.21, 4.021, 11.062]]}, "structure_after_r2SCAN": {"cell_angstrom": [10.5, 10.5, 32.0], "elements": "O O O O O O O O O Si O O Si Si O Si Si Si O O O O O O O Si O O O O O Si O O O O O O O O O O Si Si Si O Si O O O Si O O O Si Si O O Si Si Si O Si O Si Si O O Si O Si Si O Hf O O O O O O O Hf Hf O O O Hf Hf O Hf O O O Hf Hf O Hf O O O Hf O O O O O O Hf O O O O Hf O O Hf O Hf Hf O O O O Hf O Hf O O O O O Hf O Hf Hf O Hf Hf O Hf O Hf O O O O Sn W O O O O O Sn O O O O O W O O O W O O O O Sn W O W O O O O O Sn Sn O O O Sn O W O", "tags": "100100010010101110101101110110001101111000110010000000101110111110110000222121121221112121122211111112121211212221111122122112111222221221222122111111111111111111111111111111111111111111", "positions_angstrom": [[2.055, 2.71, 10.231], [7.977, 2.748, 7.031], [0.426, 9.484, 7.613], [4.65, 8.363, 14.008], [2.584, 2.646, 5.903], [4.185, 0.449, 6.365], [9.515, 9.741, 5.427], [1.674, 5.442, 10.087], [2.039, 4.202, 7.93], [7.746, 1.691, 8.226], [0.012, 9.738, 12.445], [6.371, 1.012, 7.77], [2.504, 1.222, 9.68], [0.568, 9.525, 5.987], [5.454, 4.433, 13.022], [5.273, 4.968, 9.818], [1.346, 4.028, 10.86], [9.56, 9.828, 8.401], [6.559, 0.036, 10.289], [1.297, 8.131, 5.489], [8.69, 6.095, 10.254], [4.033, 0.658, 9.865], [8.597, 4.931, 5.79], [8.267, 8.826, 12.36], [7.574, 2.327, 9.69], [9.458, 0.83, 15.889], [0.085, 3.268, 6.402], [7.88, 4.636, 12.169], [5.786, 5.995, 10.971], [8.351, 9.051, 7.646], [9.152, 0.88, 8.231], [5.559, 10.349, 7.023], [2.676, 2.493, 15.768], [10.046, 6.173, 12.449], [2.138, 6.81, 7.665], [1.637, 0.23, 10.667], [9.57, 9.359, 9.955], [6.34, 2.164, 11.985], [3.864, 2.343, 12.862], [9.245, 4.48, 8.373], [2.243, 1.184, 8.056], [7.773, 6.522, 7.741], [9.241, 5.177, 11.483], [3.062, 8.458, 13.985], [9.147, 3.828, 6.865], [1.614, 5.299, 5.607], [5.054, 3.126, 12.142], [8.038, 7.598, 5.404], [1.598, 0.23, 5.654], [6.657, 4.666, 9.0], [1.607, 3.85, 6.411], [4.051, 5.562, 8.923], [10.165, 6.702, 6.77], [6.602, 9.758, 5.883], [7.229, 1.372, 10.944], [1.216, 6.734, 6.33], [1.18, 1.508, 12.987], [2.535, 9.672, 13.023], [5.117, 9.914, 9.814], [2.69, 1.112, 6.486], [6.49, 5.483, 12.371], [1.906, 4.346, 12.38], [9.198, 9.827, 11.444], [4.912, 8.752, 10.922], [1.454, 10.599, 12.296], [8.066, 5.465, 8.921], [4.73, 3.649, 10.61], [8.642, 0.83, 11.526], [8.619, 6.443, 6.368], [5.19, 9.317, 8.254], [2.451, 5.576, 8.678], [8.099, 9.102, 6.034], [5.268, 4.018, 24.403], [3.799, 7.519, 25.79], [2.503, 2.272, 26.165], [8.934, 3.861, 19.957], [4.945, 9.268, 26.216], [6.545, 5.848, 22.644], [6.094, 2.151, 19.125], [7.798, 4.02, 24.213], [7.229, 6.854, 20.421], [6.385, 5.768, 24.694], [1.134, 2.271, 24.69], [1.789, 2.31, 22.595], [9.412, 2.325, 22.078], [9.761, 6.218, 19.364], [1.136, 9.27, 24.688], [7.832, 5.379, 19.252], [10.196, 2.268, 26.217], [2.399, 0.355, 22.104], [6.725, 4.152, 20.699], [2.504, 9.273, 26.163], [2.502, 5.774, 26.164], [3.798, 0.518, 25.793], [8.291, 4.02, 22.166], [9.139, 5.758, 22.195], [2.381, 4.213, 22.09], [4.479, 7.57, 20.738], [7.634, 8.275, 15.166], [5.788, 7.727, 17.012], [7.368, 0.355, 18.686], [2.549, 7.52, 24.206], [1.338, 9.212, 22.554], [4.943, 5.768, 26.216], [5.415, 9.861, 18.956], [7.753, 5.771, 26.169], [6.658, 2.349, 22.43], [5.149, 9.464, 21.022], [0.018, 4.021, 24.404], [6.266, 2.271, 14.924], [0.02, 7.521, 24.403], [10.197, 9.27, 26.216], [9.049, 7.52, 25.796], [6.554, 8.996, 22.458], [9.128, 9.216, 21.878], [4.61, 9.462, 17.129], [4.13, 5.63, 16.202], [8.131, 7.501, 22.155], [3.797, 4.018, 25.794], [7.799, 0.52, 24.211], [6.715, 0.454, 20.802], [7.755, 2.272, 26.17], [7.8, 7.519, 24.211], [-0.152, 2.508, 19.824], [1.365, 5.84, 22.634], [6.386, 2.27, 24.696], [4.319, 1.12, 21.272], [10.497, 10.035, 15.538], [0.971, 1.692, 18.199], [2.548, 0.52, 24.207], [5.27, 0.52, 24.404], [9.051, 0.519, 25.794], [0.02, 0.52, 24.4], [1.134, 5.772, 24.69], [2.671, 7.571, 22.074], [4.945, 2.269, 26.22], [6.386, 9.27, 24.693], [8.4, 0.51, 21.945], [5.272, 7.519, 24.402], [9.048, 4.019, 25.797], [7.754, 9.272, 26.168], [5.325, 5.747, 21.06], [2.546, 4.02, 24.209], [10.196, 5.77, 26.218], [5.656, 5.573, 18.836], [3.823, 9.335, 22.502], [2.255, 2.904, 13.847], [0.968, 5.775, 19.105], [6.771, 6.836, 13.148], [4.524, 0.164, 15.391], [1.174, 4.197, 20.386], [0.192, 7.544, 14.627], [2.85, 9.753, 20.21], [1.013, 3.126, 16.583], [1.19, 1.015, 20.503], [3.759, 5.76, 22.279], [2.974, 5.222, 18.672], [1.168, 6.519, 17.424], [2.633, 8.696, 15.561], [4.224, 6.213, 17.801], [7.815, 6.041, 17.338], [1.684, 6.935, 20.26], [2.588, 7.032, 13.364], [1.86, 0.104, 18.916], [8.95, 0.974, 19.926], [10.079, 2.247, 15.475], [3.21, 0.365, 17.81], [6.263, 10.376, 13.251], [5.982, 8.537, 12.589], [6.222, 0.581, 14.956], [1.203, 4.366, 14.88], [5.618, 2.365, 20.839], [3.5, 7.893, 17.941], [9.502, 7.977, 16.853], [8.338, 0.312, 14.756], [7.802, 8.857, 18.491], [0.864, 9.302, 18.243], [9.243, 8.934, 14.216], [1.047, 5.897, 13.648], [0.232, 4.092, 18.088], [6.536, -0.123, 16.732], [4.282, 3.663, 21.013], [0.911, 8.308, 16.484], [8.807, 0.9, 17.342], [7.696, 7.814, 17.004], [10.219, 3.953, 11.009]]}, "run_times": ["melt and quench of 2 cells with the learned potential PET-MAD, 64 runs (186 atoms): 2,515 to 9,291 s each on 4 vCPUs (AMD EPYC, Intel Xeon).", "r²SCAN relaxation, 127 runs (186 atoms): 167 to 864 s each on 16 vCPUs (AMD EPYC, Intel Xeon).", "HSE06 single point, 4 runs (186 atoms): 613 to 890 s each on 16 vCPUs (AMD EPYC)."]}